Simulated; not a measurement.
{"formula": "PdBiSb", "space_group": "P2_1/m", "property": "Mössbauer parameters", "of": {"nucleus": "121Sb"}, "method": {"name": "r²SCAN+rVV10", "program": "dft", "known_error": "In our tests its isomer shifts missed 16 measured ones by 0.5 mm/s on average, and its quadrupole couplings missed 83 measured ones of various elements, three of them Sb's, by 10% in the median."}, "notes": ["The parameters are for atoms at rest. Velocities are for the γ ray of 37.13 keV. The coupling is eQVzz, for the ground level's tabulated quadrupole moment Q of −543 mb (Stone, IAEA, INDC(NDS)-0833, 2021).", "The isomer shift is against InSb, from the density at the nucleus by a straight line that is fitted to the measured shifts of 16 sites. In our tests that line put InSb itself at +0.47 mm/s, and not at zero. How well it ranks similar crystals hasn't been tested.", "Spin–orbit coupling is left out, which can move the gradients at and beside Bi and Sb. In our tests it moved some heavy elements' by next to nothing, and Bi's in Bi₂Se₃ by over half."], "caution": "The crystal's structure or ground state is in some doubt; see the notes after the results.", "structure": {"cell": {"a": 5.097, "b": 4.327, "c": 7.086, "beta": 106.63}, "sites": [["Pd", "2e", 0.1759, 0.25, 0.299], ["Bi", "2e", 0.7442, 0.25, 0.9423], ["Sb", "2e", 0.7395, 0.25, 0.4573]], "relaxed_in": "r²SCAN+rVV10", "starting_structure": "a calculated one from the Alexandria database"}, "values": {"sites": {"Sb": {"isomer_shift_mm_per_s": -2.08, "quadrupole_coupling_mm_per_s": -2.96, "Vzz_1e21_V_per_m2": 6.75, "asymmetry": 0.36, "Vzz_axis": "along a"}}}, "ground_state": {"method": "r²SCAN+rVV10", "program": "dft", "energy_above_hull_meV_per_atom": 47, "magnetic_order": "none"}, "notes_on_the_results": {"notes": ["By Löwdin's projections, Sb's valence shell holds 1.77 s and 3.21 p electrons, of which the p orbital along the axis of Vzz holds 1.03 electrons, and the two across it 1.09 each on average. These counts move charge from anions to cations, so they compare only between sites with like neighbours, and to about 0.03 electron. In our tests an imbalance of under 0.2 electron followed the gradient poorly. In a few test crystals an s electron was worth about −19 mm/s of shift, and a p electron +1.", "The remaining notes are on the crystal's structure and ground state.", "Another structure of this formula, one built by analogy with a form of PtBiSb, in space group P2_13, lies 30 meV per atom below the crystal."]}, "run_times": {"this_property": ["r²SCAN+rVV10 single point with electric field gradients, 2 runs (6 atoms): 19 s (1,260 k-points) and 33 s (2,592 k-points) on 16 vCPUs (Intel Xeon).", "r²SCAN+rVV10 single point (6 atoms, 560 k-points): 15 s on 16 vCPUs (Intel Xeon).", "Together these used 18 vCPU-minutes."]}}